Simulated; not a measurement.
{"formula": "PrZr3F15", "space_group": "R3m", "property": "infrared spectrum", "method": {"name": "r²SCAN, from the harmonic vibrations at Γ and the Born charges", "program": "our DFT code", "known_error": "In our tests of r²SCAN on 200 measured infrared and Raman lines of 41 crystals, half of the frequencies were within 1.6% and nine in ten within 7%, soft ones worst, but no intensity was compared with a measurement; none of those tests used our PAW files with 4f in the core."}, "notes": ["By symmetry, the optical modes are 11A1 + 18E, seen in both Raman and infrared spectra; and 7A2, seen in neither.", "Only a few kinds of bond are examined in naming a mode's motion, so it may also stretch others.", "The lines are at their harmonic, transverse frequencies. Stability away from Γ wasn't calculated. Intensities are areas, averaged over directions and for a mole of the formula as it's written. A relative one has the largest as 100, and is null where symmetry forbids the line. Brackets give the direction of the field that is absorbed. Only the main shares of the kinetic energy are given.", "The remaining notes are on the crystal's structure and ground state.", "Pr is calculated as trivalent, with its 4f electrons held in the core, so their moment and levels are left out. Its PAW file is pslibrary's, regenerated with an added f projector that was set by agreement with VASP.", "Pr's filled 4f level can really lie above the anions' bands, and narrow the gap greatly.", "The gap in r²SCAN is usually too narrow, unless a real 4f level lies inside it."], "caution": "Some of these results are doubtful; see the notes after them.", "values": {"infrared_active_lines": 29, "strongest_line_cm-1": 548, "its_intensity_km_per_mol": 1649, "total_intensity_km_per_mol": 8443, "highest_polar_longitudinal_frequency_cm-1": 664, "lines": [{"frequency_cm-1": 26, "symmetry": "E (⊥ c)", "relative_intensity": 0, "raman_active": true, "kinetic_energy": "F 93%"}, {"frequency_cm-1": 88, "symmetry": "A2", "relative_intensity": null, "raman_active": false, "kinetic_energy": "F 94%"}, {"frequency_cm-1": 99, "symmetry": "E (⊥ c)", "relative_intensity": 10, "raman_active": true, "kinetic_energy": "F 96%"}, {"frequency_cm-1": 110, "symmetry": "A1 (∥ c)", "relative_intensity": 2, "raman_active": true, "kinetic_energy": "F 92%"}, {"frequency_cm-1": 115, "symmetry": "E (⊥ c)", "relative_intensity": 11, "raman_active": true, "kinetic_energy": "Zr 56%, F 26%, Pr 18%"}, {"frequency_cm-1": 119, "symmetry": "A2", "relative_intensity": null, "raman_active": false, "kinetic_energy": "F 91%"}, {"frequency_cm-1": 137, "symmetry": "E (⊥ c)", "relative_intensity": 25, "raman_active": true, "kinetic_energy": "F 82%"}, {"frequency_cm-1": 163, "symmetry": "A2", "relative_intensity": null, "raman_active": false, "kinetic_energy": "F 94%"}, {"frequency_cm-1": 165, "symmetry": "E (⊥ c)", "relative_intensity": 7, "raman_active": true, "kinetic_energy": "F 78%, Pr 17%"}, {"frequency_cm-1": 178, "symmetry": "A1 (∥ c)", "relative_intensity": 8, "raman_active": true, "kinetic_energy": "F 42%, Zr 34%, Pr 24%"}, {"frequency_cm-1": 178, "symmetry": "E (⊥ c)", "relative_intensity": 53, "raman_active": true, "kinetic_energy": "F 87%"}, {"frequency_cm-1": 188, "symmetry": "A1 (∥ c)", "relative_intensity": 31, "raman_active": true, "kinetic_energy": "F 50%, Zr 37%"}, {"frequency_cm-1": 190, "symmetry": "E (⊥ c)", "relative_intensity": 0, "raman_active": true, "kinetic_energy": "F 71%, Zr 28%"}, {"frequency_cm-1": 192, "symmetry": "E (⊥ c)", "relative_intensity": 0, "raman_active": true, "kinetic_energy": "F 93%"}, {"frequency_cm-1": 197, "symmetry": "A1 (∥ c)", "relative_intensity": 0, "raman_active": true, "kinetic_energy": "F 69%, Pr 22%"}, {"frequency_cm-1": 200, "symmetry": "A2", "relative_intensity": null, "raman_active": false, "kinetic_energy": "F 91%"}, {"frequency_cm-1": 209, "symmetry": "E (⊥ c)", "relative_intensity": 30, "raman_active": true, "kinetic_energy": "F 82%"}, {"frequency_cm-1": 213, "symmetry": "A1 (∥ c)", "relative_intensity": 6, "raman_active": true, "kinetic_energy": "F 94%"}, {"frequency_cm-1": 250, "symmetry": "A2", "relative_intensity": null, "raman_active": false, "kinetic_energy": "F 86%", "motion": "stretches Zr–F"}, {"frequency_cm-1": 258, "symmetry": "A1 (∥ c)", "relative_intensity": 5, "raman_active": true, "kinetic_energy": "F 64%, Zr 23%"}, {"frequency_cm-1": 275, "symmetry": "E (⊥ c)", "relative_intensity": 0, "raman_active": true, "kinetic_energy": "F 56%, Zr 25%, Pr 19%"}, {"frequency_cm-1": 296, "symmetry": "E (⊥ c)", "relative_intensity": 7, "raman_active": true, "kinetic_energy": "Zr 54%, F 44%"}, {"frequency_cm-1": 312, "symmetry": "E (⊥ c)", "relative_intensity": 3, "raman_active": true, "kinetic_energy": "F 97%"}, {"frequency_cm-1": 315, "symmetry": "A1 (∥ c)", "relative_intensity": 4, "raman_active": true, "kinetic_energy": "F 87%"}, {"frequency_cm-1": 343, "symmetry": "A1 (∥ c)", "relative_intensity": 10, "raman_active": true, "kinetic_energy": "F 98%", "motion": "stretches Zr–F"}, {"frequency_cm-1": 345, "symmetry": "A2", "relative_intensity": null, "raman_active": false, "kinetic_energy": "Zr 56%, F 44%"}, {"frequency_cm-1": 370, "symmetry": "E (⊥ c)", "relative_intensity": 46, "raman_active": true, "kinetic_energy": "F 98%", "motion": "stretches Zr–F"}, {"frequency_cm-1": 375, "symmetry": "E (⊥ c)", "relative_intensity": 0, "raman_active": true, "kinetic_energy": "F 98%"}, {"frequency_cm-1": 386, "symmetry": "A2", "relative_intensity": null, "raman_active": false, "kinetic_energy": "F 100%"}, {"frequency_cm-1": 436, "symmetry": "E (⊥ c)", "relative_intensity": 27, "raman_active": true, "kinetic_energy": "F 91%", "motion": "stretches Zr–F"}, {"frequency_cm-1": 502, "symmetry": "A1 (∥ c)", "relative_intensity": 10, "raman_active": true, "kinetic_energy": "F 88%", "motion": "stretches Zr–F"}, {"frequency_cm-1": 505, "symmetry": "E (⊥ c)", "relative_intensity": 19, "raman_active": true, "kinetic_energy": "F 94%", "motion": "stretches Zr–F"}, {"frequency_cm-1": 527, "symmetry": "A1 (∥ c)", "relative_intensity": 91, "raman_active": true, "kinetic_energy": "F 78%, Zr 22%", "motion": "stretches Zr–F"}, {"frequency_cm-1": 548, "symmetry": "E (⊥ c)", "relative_intensity": 100, "raman_active": true, "kinetic_energy": "F 74%, Zr 26%", "motion": "stretches Zr–F"}, {"frequency_cm-1": 615, "symmetry": "E (⊥ c)", "relative_intensity": 3, "raman_active": true, "kinetic_energy": "F 100%", "motion": "stretches Zr–F"}, {"frequency_cm-1": 653, "symmetry": "A1 (∥ c)", "relative_intensity": 0, "raman_active": true, "kinetic_energy": "F 99%", "motion": "stretches Zr–F"}]}, "structure": {"cell": {"a": 12.355, "c": 6.183}, "sites": [["Pr", "3a", 0, 0, 0.0016], ["Zr", "9b", 0.1439, 0.8561, 0.496], ["F", "9b", 0.0741, 0.9259, 0.2868], ["F", "9b", 0.0794, 0.9206, 0.7359], ["F", "9b", 0.2197, 0.7803, 0.6797], ["F", "18c", 0.0803, 0.3748, 0.2725]], "relaxed_in": "r²SCAN", "starting_structure": "a measured one from the Crystallography Open Database"}, "ground_state": {"method": "r²SCAN", "program": "our DFT code", "energy_above_hull_meV_per_atom": 16, "magnetic_order_without_4f_moments": "none"}, "notes_on_the_results": {"notes": ["The second strongest line, at 527 cm⁻¹, is 91% as strong as the strongest, so a small error could make them change places.", "The Born charges, as means over directions and each element's atoms, are 4.40 for Pr, 4.98 for Zr and −1.29 for F. A line's dipole needn't follow from the mean Born charges, since their principal values run from −2.71 to −0.58 for F.", "The lowest vibration at Γ, at 26 cm⁻¹, is too near zero to tell whether the crystal would distort."]}, "run_times": {"this_property": ["Our DFT code, r²SCAN DFPT Γ-point phonons, permittivity and Born charges with their ground state (19 atoms, 54 k-points): 8.0 min on 16 vCPUs (AMD EPYC)."]}}